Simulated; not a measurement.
{"reaction": "SiH3(OSiH3) → SiH2 + SiH3(OH)", "what": "Reductive elimination of H–OSiH3 from (siloxy)silane, in the gas", "ligands": {"OSiH3": "siloxo"}, "about": "Each species is calculated as one uncharged molecule in vacuum, in its lowest form found, whatever its form in a real solid, liquid or vapour. Molecules are chosen to fill series, and some have never been made.", "series": ["Reductive elimination of H–X from SiH3X, in the gas"], "method": {"program": "The DFT code, in Gaussian basis sets, with all electrons and scalar relativity (X2C).", "structures": "Shapes, conformers and spins were searched with the learned potential OrbMol-v2. The lowest few of each spin were then relaxed in PBE0-D3(BJ), which also gave the harmonic vibrations. That used x2c-TZVPPall on C and H, and the energies' basis on other atoms.", "energies": "Single points on those structures, each with a search for lower electronic states, in x2c-TZVPPall (quadruple zeta from K on) with added diffuse functions, and with no counterpoise correction. Open shells are unrestricted, and so is a singlet where that lowers it. Each species has the spin that is lowest in ωB97M-V, which is the main method. ωB97M(2) is a double hybrid.", "CCSD(T)": "On restricted Hartree–Fock orbitals, in x2c-TZVPPall, plus MP2's change on going to x2c-QZVPPall with added diffuse functions. Hf to Hg instead have cc-pwCVTZ-PP and cc-pwCVQZ-PP, with core potentials. The valence is correlated, with any shells just under it, and the rest is frozen. It isn't extrapolated to a complete basis.", "thermal_terms": "An ideal gas at 1 bar, of rigid rotors with PBE0-D3(BJ)'s unscaled harmonic vibrations. The entropy of modes under about 100 cm⁻¹ is damped by Grimme's formula. Only one conformer counts, so entropies and free energies of floppy molecules are rough. All the methods share these terms, and the spin–orbit shift.", "charges_and_bond_orders": "Intrinsic charges and spin populations come from the DFT code's own form of intrinsic atomic orbitals, and bond orders are Wiberg–Mayer indices in similar orbitals.", "spin_orbit_coupling": "Only degenerate radicals' first-order lowering is counted, from their PBE0 orbitals, or for a free atom from the DFT code's built-in PBE atom."}, "check_against_measurements": "This reaction counts as unchecked, as the check had too few cases like it. On 16 measured enthalpies of reductive elimination (of H2, CH4, SiH4 or a halogen, mostly from groups 13 and 14), ωB97M-V is off by a mean of 11 kJ/mol (3.7%), and passes the marks that were set beforehand.", "check_of_the_search": "Of 139 random reactions that were searched again, with 2.5 times the effort and other random starts, 0 of 263 species and 2 of 32 saddles came out over 4 kJ/mol lower. The largest fall in a barrier was 41 kJ/mol (13%). The reaction enthalpies moved by a mean of 0.1 kJ/mol (0.04%). That leaves out 1 whose repeat hadn't ended.", "products_less_reactants": {"enthalpy_at_298_K_kJ_per_mol": {"ωB97M-V": 322.3, "PBE0-D3(BJ)": 330.5, "r²SCAN-D4": 344.3, "ωB97M(2)": 327.7, "CCSD(T)": 327.5}, "agreement": "The 5 values agree on its sign. They span 22 kJ/mol, or 7% of ωB97M-V's.", "its_parts_kJ_per_mol": {"ωB97M-V electronic energy": 330.1, "spin–orbit shift": 0.0, "PBE0-D3(BJ) zero-point energy": -11.9, "heating to 298 K": 4.1}, "PBE0-D3(BJ)_entropy_at_298_K_J_per_mol_K": 150, "ωB97M-V_Gibbs_energy_at_1_bar_kJ_per_mol": {"298 K": 278, "500 K": 245, "700 K": 211}, "D3(BJ)_dispersion's_part_of_PBE0's_value_kJ_per_mol": 5.9}, "barrier": {"path": "One step, in the reactant's spin, in which a hydrogen moves from the centre to the ligand, which leaves. No other mechanism was searched, and one may be faster.", "search": "It's the lowest found in 16 tries with the learned potential OrbMol-v2, refined in PBE0-D3(BJ). It was followed downhill to both sides in PBE0-D3(BJ) too.", "check_against_measurements": "This reaction counts as unchecked, as the check had too few cases like it. A check on 9 measured activation energies (of β-hydride elimination from alkyls of B, Al and Ga, and of the decay of SiH4, Si2H6 and GeH4) missed its marks, as only 5 gave a saddle in PBE0. With ωB97M-V added for such saddles, 9 of the same cases give one, and ωB97M-V is off by a mean of 10 kJ/mol (6.3%), and most on Si2H6, whose saddle lies under its products. Its changes between like molecules are 83% off, and too few are clear for a verdict.", "from_the_separate_reactants_to_the_saddle_without_tunnelling": {"enthalpy_at_298_K_kJ_per_mol": {"ωB97M-V": 335.1, "PBE0-D3(BJ)": 323.3, "r²SCAN-D4": 322.6, "ωB97M(2)": 340.9, "CCSD(T)": 342.4}, "agreement": "The 5 values agree on its sign. They span 20 kJ/mol, or 6% of ωB97M-V's.", "its_parts_kJ_per_mol": {"ωB97M-V electronic energy": 346.7, "spin–orbit shift": 0.0, "PBE0-D3(BJ) zero-point energy": -10.9, "heating to 298 K": -0.7}, "PBE0-D3(BJ)_entropy_at_298_K_J_per_mol_K": 4, "ωB97M-V_Gibbs_energy_at_1_bar_kJ_per_mol": {"298 K": 334, "500 K": 331, "700 K": 328}, "D3(BJ)_dispersion's_part_of_PBE0's_value_kJ_per_mol": -0.8}, "saddle_in_PBE0-D3(BJ)": {"imaginary_wavenumber_cm⁻¹": 1530, "breaking": [{"bond": "Si–H", "length_Å": 1.641, "order": 0.56}, {"bond": "Si–O", "length_Å": 1.892, "order": 0.66}], "forming": [{"bond": "O–H", "length_Å": 1.224, "order": 0.36}], "moving_hydrogen's_intrinsic_charge_e": 0.25, "centre's_intrinsic_charge_e": 0.36, "atoms_Å": "Si 0.000 0.000 0.000; H 0.650 -0.833 -1.059; H 0.794 -0.331 1.230; H -1.613 0.274 0.132; Si -2.062 -1.667 1.763; O -1.612 -0.934 0.328; H -1.098 -2.764 2.015; H -3.443 -2.180 1.615; H -2.006 -0.673 2.863"}}, "rates": {"method": "Transition-state theory for this one path, with no tunnelling or recrossing. It's capped where the step or its reverse would outrun the collisions of hard spheres 5 Å across. It's the forward rate alone, in the high-pressure limit, so a small molecule at a reactor's pressure can be far slower, and a surface far faster. The rates aren't checked against measurements, and an error of 10 kJ/mol changes one 8-fold at 300 °C. The methods share their entropies, whose error can be tenfold too, and isn't in the spread.", "200 °C": {"log10_of_the_rate_per_s": {"ωB97M-V": -23.6, "PBE0-D3(BJ)": -22.3, "r²SCAN-D4": -22.2, "ωB97M(2)": -24.2, "CCSD(T)": -24.4}, "spread_across_methods_in_powers_of_ten": 2.2, "in_ωB97M-V": {"set_by": "the saddle", "ΔH_kJ_per_mol": 335, "log10_of_the_prefactor_of_exp(−ΔH/RT)_per_s": 13.4}}, "300 °C": {"log10_of_the_rate_per_s": {"ωB97M-V": -17.0, "PBE0-D3(BJ)": -15.9, "r²SCAN-D4": -15.9, "ωB97M(2)": -17.5, "CCSD(T)": -17.7}, "spread_across_methods_in_powers_of_ten": 1.8, "in_ωB97M-V": {"set_by": "the saddle", "ΔH_kJ_per_mol": 335, "log10_of_the_prefactor_of_exp(−ΔH/RT)_per_s": 13.5}}, "400 °C": {"log10_of_the_rate_per_s": {"ωB97M-V": -12.3, "PBE0-D3(BJ)": -11.4, "r²SCAN-D4": -11.4, "ωB97M(2)": -12.8, "CCSD(T)": -12.9}, "spread_across_methods_in_powers_of_ten": 1.5, "in_ωB97M-V": {"set_by": "the saddle", "ΔH_kJ_per_mol": 335, "log10_of_the_prefactor_of_exp(−ΔH/RT)_per_s": 13.6}}}, "species": [{"species": "SiH3(OSiH3)", "name": "(siloxy)silane", "formula": "H6OSi2", "spin": "singlet", "starts_relaxed": {"by the learned potential": 16, "by DFT, until clearly higher": 1}, "in_PBE0-D3(BJ)": {"bonds_to_the_centre": [{"ligand": "H", "count": 3, "distances_Å": {"Si–H": 1.485}, "bond_order": 0.92, "relaxed_force_constant_N_per_m": 280, "ligand's_intrinsic_charge_e": -0.15}, {"ligand": "OSiH3", "count": 1, "distances_Å": {"Si–O": 1.635}, "bond_order": 0.78, "relaxed_force_constant_N_per_m": 467, "ligand's_intrinsic_charge_e": -0.47}], "angles_degrees": {"H–Si–H": [109, 110], "H–Si–O": [108, 110]}, "centre's_charge_e": {"intrinsic": 0.92, "Bader": 2.88}, "dipole_moment_D": 0.3, "highest_filled_level_eV": -8.74, "orbital_gap_eV": 8.24, "zero_point_energy_kJ_per_mol": 143.1, "entropy_at_298_K_J_per_mol_K": 315, "strongest_harmonic_infrared_bands_[cm⁻¹,km/mol]": [[950, 771], [1121, 386], [2217, 314], [2222, 151], [2241, 199]], "atoms_Å": "Si 0.000 0.000 0.000; H 0.789 -1.037 -0.713; H 0.865 0.648 1.020; H -0.478 1.015 -0.967; Si -1.805 -1.666 1.918; O -1.304 -0.678 0.716; H -1.410 -3.068 1.625; H -3.280 -1.574 2.009; H -1.195 -1.252 3.208"}}, {"species": "SiH2", "name": "silylene", "formula": "H2Si", "spin": "singlet", "spins_tried": ["singlet", "triplet"], "starts_relaxed": {"by the learned potential": 14, "by DFT, until clearly higher": 6}, "in_PBE0-D3(BJ)": {"bonds_to_the_centre": [{"ligand": "H", "count": 2, "distances_Å": {"Si–H": 1.525}, "bond_order": 0.98, "relaxed_force_constant_N_per_m": 239, "ligand's_intrinsic_charge_e": -0.12}], "angles_degrees": {"H–Si–H": [91]}, "centre's_charge_e": {"intrinsic": 0.23, "Bader": 1.36}, "dipole_moment_D": 0.16, "highest_filled_level_eV": -6.89, "orbital_gap_eV": 3.77, "zero_point_energy_kJ_per_mol": 30.5, "entropy_at_298_K_J_per_mol_K": 208, "strongest_harmonic_infrared_bands_[cm⁻¹,km/mol]": [[1009, 74], [2042, 479]], "atoms_Å": "Si 0.000 0.000 0.000; H -1.239 -0.856 0.246; H 0.580 -1.053 -0.939"}}, {"species": "SiH3(OH)", "name": "silanol", "formula": "H4OSi", "smiles": "O[SiH3]", "spin": "singlet"}], "run_times": ["search over shapes, conformers and spins, with the learned potential OrbMol-v2, 3 runs (3 to 9 atoms): 11 to 17 s each on 4 vCPUs (AMD EPYC).", "PBE0-D3(BJ) relaxations and vibrations, in the DFT code, 3 runs (3 to 9 atoms): 23 to 51 s each on 4 vCPUs (AMD EPYC, Intel Xeon).", "single points in four functionals, with PBE0's charges and bond orders, in the DFT code, 4 runs (3 to 9 atoms): 11 to 54 s each on 4 vCPUs (AMD EPYC).", "CCSD(T) in a triple-zeta basis, and MP2 in a quadruple-zeta one, in the DFT code, 2 runs (9 atoms): 17 to 21 s each on 8 vCPUs (AMD EPYC).", "CCSD(T) in a triple-zeta basis, and MP2 in a quadruple-zeta one, in the DFT code, 2 runs (3 to 6 atoms): 5 to 13 s each on 4 vCPUs (AMD EPYC).", "search for the saddle point, with the learned potential OrbMol-v2 (9 atoms): 114 s on 4 vCPUs (AMD EPYC).", "PBE0-D3(BJ) saddle search and vibrations, in the DFT code (9 atoms): 80 s on 4 vCPUs (AMD EPYC)."]}